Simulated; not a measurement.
{"material": "amorphous SiO₂/largely crystalline HfO₂ with an oxide layer of 50% Tb and 50% Ti", "family": "dipole layers between amorphous silica and largely crystalline hafnia", "design": {"dopant": "Tb", "codopant": "Ti", "share": 50}, "added_cations_1e14_per_cm2": {"Tb": 3.63, "Ti": 3.63}, "method": "Learned potentials made this structure. NEP89 quenched the two films, and PET-MAD relaxed them, and then, with every mass set to 25 u, melted the middle of the stack at 5000 K, held it at 3200 K for 4.5 ps, cooled it to 1400 K in 9 ps and then to 100 K, and relaxed it. r²SCAN in our DFT code at 500 eV (PAW, Γ point, dipole correction) then relaxed it for up to 12 steps, towards 0.12 eV/Å. Atoms tagged 0 stayed where the potentials put them, and those tagged 2 moved as one body. The undoped stacks' and crystalline oxides' values were calculated beforehand in our DFT code, with the same PAW files. A threshold shift is the vacuum step of a blank, which is the same stack with a layer of HfO₂, less this stack's. The learned potential is poor for open 4f shells, so it melted Y in place of Tb, and only the DFT relaxation tells the two apart. There Tb is trivalent, with its 4f electrons held in the core, so their levels are left out of the gap.", "check_against_measurements": "This method missed its check: for six elements, differences between mean shifts were 0.32 V off, where 0.25 was allowed and predicting no change gives 0.44. That supports a large change's direction, and not its size. The other quantities are unchecked. No measured shift was compared for Tb. Measured with Ti alone, in other stacks: about +0.25 V for 1 nm of its oxide (Maeng et al., Applied Physics Letters 96, 082905, 2010).", "limits": "There is no silicon channel, gate metal or fixed charge, and the layer was put at the interface by hand. The potentials have no explicit long-range electrostatics. PET-MAD's energies favour large dipoles more than r²SCAN's do, so it probably exaggerates differences between layers. The slab's free faces can set its gap. The melt's height is fixed by an assumed volume for each oxide, which the added thickness mostly repeats.", "note": "This is one small glass. Its step scatters from glass to glass by 0.6 to 1.2 V, depending on the layer, so only the mean of many is a prediction. A state's shares are as our DFT code divides it among the atoms, and another division would give other shares.", "caution": "Some of these results are doubtful; see the notes after them.", "zero_of_the_shifts": "The blank only adds HfO₂ to HfO₂, which should shift nothing, yet its vacuum step lies 0.26 ± 0.05 V from that of the stack with no layer, for an unknown cause. So the zero of these shifts is unsure by about that much, and those from the blank were mostly more negative than the measured ones. This layer's mean shift is negative from the blank and positive from the stack with no layer, so the calculation doesn't show which way it moves a threshold.", "threshold_shift_of_all_cells_V": {"mean": -0.234, "standard_error": 0.068, "cells": 128, "mean_from_the_stack_with_no_layer": 0.031}, "r2SCAN": {"vacuum_step_hafnia_less_silica_eV": -0.211, "slab_gap_eV": 1.821, "highest_filled_state_shares": {"O": 0.96, "Si": 0.0, "Hf": 0.04, "Tb": 0.0, "Ti": 0.0}, "lowest_empty_state_shares": {"O": 0.2, "Si": 0.01, "Hf": 0.01, "Tb": 0.0, "Ti": 0.77}, "threshold_shift_V": -1.433, "largest_force_left_eV_per_angstrom": 0.091, "dopants": {"Tb": {"effective_coordination_number": 5.31, "oxygen_bond_angstrom": 2.266, "share_of_its_oxygens_on_Si": 0.26, "share_of_its_oxygens_on_Hf": 0.68}, "Ti": {"effective_coordination_number": 4.28, "oxygen_bond_angstrom": 1.863, "share_of_its_oxygens_on_Si": 0.44, "share_of_its_oxygens_on_Hf": 0.61}}, "Si_O_Si_bridges": 41, "oxygens_on_one_Si": 14, "O_O_bonds": 0}, "structure_from_the_learned_potentials": {"cell_angstrom": [10.5, 10.5, 29.0], "elements": "O Si Si O O Si Si O O Si O O Si O O O O O Si O O O O O O O O O Si O O Si O O O Si Si O O O Si O O O Si O O Si O O Si Si Si O Si O O O O Si O O Si Si Si O Si Si O O O O O O Hf O Hf Hf O O O O Hf Hf O Hf O O O O O O Hf Hf O O Hf Hf O O Hf O O Hf Hf O O O O Hf Hf O O Hf O O Hf O O O O O Hf O O Hf O Hf O Hf O O O O Hf O O O Hf O O O O Hf Tb Ti Tb O O O O O Ti O O Tb O Tb O O Ti Ti O O O O", "tags": "0111010000010110100011110101010100000000111101111010001110010101110110011122112221212211122212112211221222211112112111221212121112222212112211211111111111111111111111", "positions_angstrom": [[0.079, 10.281, 7.602], [9.15, 2.052, 10.909], [7.496, 10.356, 15.741], [0.818, 3.687, 9.703], [1.404, 2.57, 7.398], [6.877, 3.373, 9.067], [5.028, 10.358, 6.966], [2.867, 2.865, 5.288], [10.083, 4.404, 7.622], [9.795, 4.608, 6.01], [2.537, 8.238, 8.37], [8.254, 2.841, 9.807], [1.362, 2.436, 5.777], [8.98, 8.745, 11.614], [4.711, 0.742, 11.051], [9.0, 10.304, 5.443], [7.172, 7.356, 10.214], [5.268, 10.115, 8.545], [1.043, 3.939, 8.198], [8.203, 4.44, 5.659], [8.743, 9.099, 9.016], [4.026, 4.327, 15.046], [0.082, 2.598, 11.674], [0.67, 8.889, 10.139], [4.459, 1.349, 6.663], [0.774, 7.69, 12.471], [0.972, 0.906, 5.386], [4.481, 8.724, 10.757], [0.024, 10.211, 5.964], [1.939, 4.571, 11.734], [4.045, 9.175, 6.433], [4.518, 2.341, 10.939], [6.815, 3.069, 7.442], [0.403, 8.743, 5.443], [2.076, 5.134, 7.803], [9.358, 0.05, 8.654], [3.682, 5.298, 8.025], [0.218, 3.483, 5.25], [10.279, 6.094, 5.56], [7.656, 1.917, 5.323], [7.421, 5.824, 10.732], [3.189, 8.518, 13.429], [8.13, 1.725, 12.132], [2.852, 2.362, 10.718], [0.621, 7.326, 6.183], [3.82, 5.246, 9.662], [4.792, 3.275, 12.218], [5.301, 10.024, 10.171], [6.872, 9.957, 10.534], [2.228, 7.192, 5.973], [0.086, 8.954, 11.655], [4.264, 2.882, 6.134], [7.805, 0.562, 6.188], [8.265, 0.832, 7.733], [1.8, 7.766, 13.786], [5.516, 2.718, 9.703], [6.86, 4.941, 9.464], [6.435, 10.212, 6.184], [4.238, 3.925, 7.391], [2.836, 5.72, 10.863], [4.31, 6.599, 7.272], [1.633, 6.565, 10.149], [3.308, 7.849, 6.982], [1.49, 3.136, 11.026], [1.179, 7.753, 9.072], [9.74, 0.802, 10.035], [7.058, 3.302, 5.871], [7.919, 8.752, 10.358], [3.823, 6.242, 12.048], [5.545, 3.432, 5.254], [0.199, 7.421, 7.768], [0.419, 10.19, 12.664], [8.647, 9.616, 14.714], [10.082, 2.207, 17.987], [4.183, 3.742, 22.224], [0.302, 3.745, 23.699], [5.192, 9.02, 19.461], [2.215, 4.864, 15.751], [5.599, 5.497, 21.742], [3.069, 5.492, 21.936], [2.743, 0.24, 23.747], [4.205, 0.223, 20.004], [6.847, 1.991, 23.325], [1.053, 8.146, 16.979], [8.32, 5.492, 21.937], [6.848, 8.99, 23.325], [0.323, 4.326, 15.095], [9.664, 0.356, 20.002], [6.825, 2.793, 18.412], [7.992, 7.24, 23.749], [5.552, 3.745, 23.697], [5.596, 1.995, 21.739], [5.203, 4.846, 13.425], [1.598, 8.989, 23.326], [9.584, 1.557, 14.419], [9.648, 3.52, 20.094], [1.598, 5.491, 23.327], [4.185, 7.242, 22.226], [6.788, 8.061, 18.396], [8.169, 0.067, 17.169], [1.598, 1.991, 23.325], [0.302, 0.244, 23.698], [1.874, 1.859, 19.375], [9.435, 3.742, 22.225], [9.434, 7.243, 22.225], [0.301, 7.246, 23.701], [0.347, 1.996, 21.741], [1.822, 9.519, 17.963], [7.438, 5.271, 19.217], [5.546, 7.414, 16.668], [5.458, 5.417, 19.556], [3.07, 8.991, 21.937], [6.242, 8.647, 12.79], [0.021, 2.506, 16.051], [7.993, 0.24, 23.747], [8.992, 7.796, 19.872], [7.367, 7.859, 14.213], [4.625, 3.668, 20.002], [2.743, 7.238, 23.749], [3.069, 1.993, 21.936], [9.5, 5.269, 17.512], [8.32, 8.992, 21.937], [8.486, 9.664, 18.962], [2.744, 3.741, 23.75], [8.43, 3.179, 16.283], [9.434, 0.242, 22.224], [6.73, 0.008, 19.528], [5.462, 1.788, 19.537], [2.014, 6.402, 16.976], [4.183, 0.242, 22.224], [5.551, 0.246, 23.698], [0.349, 5.496, 21.742], [8.32, 1.993, 21.935], [5.551, 7.245, 23.7], [8.447, 6.804, 18.278], [0.348, 8.995, 21.741], [7.53, 6.81, 16.23], [8.918, 3.939, 13.427], [6.848, 5.491, 23.326], [5.598, 8.995, 21.742], [4.573, 7.173, 20.066], [4.637, 1.683, 17.651], [7.994, 3.741, 23.749], [8.624, 3.659, 18.399], [8.692, 5.141, 15.375], [10.404, 10.391, 14.432], [5.908, 2.901, 16.35], [8.937, 6.711, 13.852], [5.177, 5.657, 17.567], [1.924, 3.019, 16.604], [9.662, 8.313, 17.49], [6.524, 5.681, 12.094], [0.217, 1.937, 19.807], [0.928, 0.644, 15.757], [6.628, 3.849, 14.436], [2.582, 0.976, 17.599], [5.516, 6.779, 14.519], [10.304, 5.466, 12.617], [6.899, 1.237, 15.1], [4.437, 8.735, 17.636], [8.009, 2.491, 13.788], [4.641, 7.985, 12.404], [8.988, 5.601, 11.014], [1.002, 8.628, 14.949], [1.861, 6.214, 14.165], [6.416, 9.137, 15.636]]}, "structure_after_r2SCAN": {"cell_angstrom": [10.5, 10.5, 29.0], "elements": "O Si Si O O Si Si O O Si O O Si O O O O O Si O O O O O O O O O Si O O Si O O O Si Si O O O Si O O O Si O O Si O O Si Si Si O Si O O O O Si O O Si Si Si O Si Si O O O O O O Hf O Hf Hf O O O O Hf Hf O Hf O O O O O O Hf Hf O O Hf Hf O O Hf O O Hf Hf O O O O Hf Hf O O Hf O O Hf O O O O O Hf O O Hf O Hf O Hf O O O O Hf O O O Hf O O O O Hf Tb Ti Tb O O O O O Ti O O Tb O Tb O O Ti Ti O O O O", "tags": "0111010000010110100011110101010100000000111101111010001110010101110110011122112221212211122212112211221222211112112111221212121112222212112211211111111111111111111111", "positions_angstrom": [[0.079, 10.281, 7.602], [9.137, 2.021, 10.908], [7.389, 10.228, 15.68], [0.786, 3.68, 9.696], [1.404, 2.57, 7.398], [6.859, 3.343, 9.067], [5.028, 10.358, 6.966], [2.867, 2.865, 5.288], [10.083, 4.404, 7.622], [9.795, 4.608, 6.01], [2.537, 8.238, 8.37], [8.226, 2.816, 9.824], [1.362, 2.436, 5.777], [8.964, 8.683, 11.582], [4.693, 0.704, 11.052], [9.0, 10.304, 5.443], [7.162, 7.314, 10.175], [5.268, 10.115, 8.545], [1.043, 3.939, 8.198], [8.203, 4.44, 5.659], [8.727, 9.102, 9.005], [3.964, 4.194, 14.96], [0.077, 2.578, 11.668], [0.666, 8.859, 10.136], [4.459, 1.349, 6.663], [0.74, 7.599, 12.446], [0.972, 0.906, 5.386], [4.428, 8.699, 10.739], [0.024, 10.211, 5.964], [1.962, 4.512, 11.7], [4.045, 9.175, 6.433], [4.48, 2.292, 10.88], [6.815, 3.069, 7.442], [0.403, 8.743, 5.443], [2.076, 5.134, 7.803], [9.358, 0.05, 8.654], [3.682, 5.298, 8.025], [0.218, 3.483, 5.25], [10.279, 6.094, 5.56], [7.656, 1.917, 5.323], [7.41, 5.785, 10.708], [3.112, 8.466, 13.456], [8.118, 1.6, 12.096], [2.82, 2.304, 10.622], [0.621, 7.326, 6.183], [3.821, 5.226, 9.652], [4.72, 3.242, 12.144], [5.277, 9.984, 10.17], [6.842, 9.9, 10.541], [2.228, 7.192, 5.973], [0.069, 8.875, 11.646], [4.264, 2.882, 6.134], [7.805, 0.562, 6.188], [8.265, 0.832, 7.733], [1.74, 7.667, 13.782], [5.495, 2.661, 9.658], [6.827, 4.908, 9.449], [6.435, 10.212, 6.184], [4.238, 3.925, 7.391], [2.823, 5.686, 10.845], [4.31, 6.599, 7.272], [1.627, 6.532, 10.128], [3.308, 7.849, 6.982], [1.481, 3.092, 10.99], [1.182, 7.735, 9.069], [9.764, 0.809, 10.014], [7.058, 3.302, 5.871], [7.901, 8.713, 10.335], [3.797, 6.228, 12.021], [5.545, 3.432, 5.254], [0.199, 7.421, 7.768], [0.399, 10.107, 12.653], [8.556, 9.493, 14.669], [9.988, 2.05, 17.877], [4.014, 3.547, 22.106], [0.132, 3.55, 23.58], [5.032, 8.831, 19.372], [2.154, 4.723, 15.692], [5.429, 5.302, 21.623], [2.9, 5.297, 21.818], [2.574, 0.046, 23.629], [4.045, 0.045, 19.862], [6.678, 1.796, 23.206], [0.909, 7.947, 16.975], [8.151, 5.297, 21.818], [6.678, 8.796, 23.206], [0.269, 4.204, 14.997], [9.511, 0.177, 19.885], [6.718, 2.601, 18.328], [7.823, 7.045, 23.63], [5.383, 3.55, 23.578], [5.427, 1.8, 21.621], [5.16, 4.782, 13.386], [1.429, 8.794, 23.208], [9.51, 1.421, 14.379], [9.5, 3.321, 19.989], [1.428, 5.296, 23.209], [4.015, 7.047, 22.107], [6.627, 7.873, 18.302], [8.057, -0.065, 17.112], [1.428, 1.796, 23.206], [0.133, 0.05, 23.58], [1.751, 1.704, 19.291], [9.266, 3.547, 22.106], [9.265, 7.048, 22.106], [0.132, 7.051, 23.582], [0.178, 1.801, 21.623], [1.646, 9.342, 17.929], [7.281, 5.071, 19.095], [5.415, 7.262, 16.588], [5.3, 5.224, 19.453], [2.901, 8.796, 21.818], [6.192, 8.559, 12.761], [-0.029, 2.378, 15.977], [7.824, 0.046, 23.629], [8.839, 7.579, 19.794], [7.312, 7.731, 14.177], [4.484, 3.475, 19.875], [2.573, 7.044, 23.631], [2.9, 1.799, 21.817], [9.392, 5.107, 17.448], [8.15, 8.798, 21.818], [8.345, 9.469, 18.884], [2.574, 3.546, 23.632], [8.337, 3.024, 16.179], [9.264, 0.048, 22.105], [6.582, -0.188, 19.441], [5.35, 1.588, 19.438], [1.912, 6.225, 16.926], [4.013, 0.048, 22.105], [5.382, 0.051, 23.579], [0.179, 5.301, 21.624], [8.15, 1.798, 21.816], [5.382, 7.05, 23.582], [8.289, 6.615, 18.204], [0.179, 8.8, 21.622], [7.418, 6.668, 16.131], [8.847, 3.805, 13.352], [6.679, 5.296, 23.208], [5.429, 8.8, 21.623], [4.404, 6.975, 19.939], [4.548, 1.497, 17.538], [7.824, 3.546, 23.631], [8.507, 3.475, 18.298], [8.613, 5.003, 15.306], [10.329, 10.254, 14.408], [5.768, 2.8, 16.281], [8.902, 6.612, 13.801], [5.069, 5.465, 17.438], [1.867, 2.873, 16.522], [9.506, 8.144, 17.426], [6.517, 5.61, 12.065], [0.09, 1.748, 19.711], [0.873, 0.512, 15.693], [6.566, 3.749, 14.355], [2.496, 0.78, 17.538], [5.425, 6.68, 14.434], [10.286, 5.339, 12.601], [6.798, 1.105, 15.027], [4.282, 8.565, 17.528], [7.937, 2.366, 13.753], [4.566, 7.966, 12.402], [8.975, 5.557, 10.973], [0.893, 8.474, 14.949], [1.843, 6.108, 14.113], [6.316, 9.006, 15.582]]}, "notes_on_the_results": {"known_limit": "Where our DFT code holds a lanthanide's 4f shell in the core, it uses pslibrary's PAW files with an added f projector. That projector was set by agreement with VASP, so a repeat in VASP isn't wholly independent. "}, "run_times": ["melt and quench of 2 cells with the learned potential PET-MAD, 64 runs (166 atoms): 2,041 to 7,983 s each on 4 vCPUs (AMD EPYC, Intel Xeon).", "r²SCAN relaxation in our DFT code, 128 runs (166 atoms): 125 to 1,268 s each on 16 vCPUs (AMD EPYC, Intel Xeon).", "HSE06 single point in our DFT code, 4 runs (166 atoms): 578 to 921 s each on 16 vCPUs (AMD EPYC, Intel Xeon)."]}